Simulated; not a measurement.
{"formula": "Ba3Rh4In2", "space_group": "C2/m", "property": "electric field gradients and quadrupole couplings", "method": {"name": "r²SCAN", "program": "dft", "known_error": "In our tests on 74 crystals, 83 quadrupole couplings of various elements lay typically 10% from the measured ones, and within 25% four times in five, though small ones can be far off."}, "notes": ["The gradients are for atoms at rest. Vzz is the tensor's principal value of largest size. A coupling is the size of eQVzz/h, for the isotope's tabulated quadrupole moment Q (Stone, IAEA, INDC(NDS)-0833, 2021). A site's number counts its element's sites in the structure's order.", "Spin–orbit coupling is left out, which can move the gradients at and beside In. In our tests it moved some heavy elements' by next to nothing, and Bi's in Bi₂Se₃ by over half."], "structure": {"cell": {"a": 11.631, "b": 4.478, "c": 9.155, "beta": 100.14}, "sites": [["Ba", "2a", 0, 0, 0], ["Ba", "4i", 0.3704, 0, 0.6243], ["Rh", "4i", 0.0761, 0, 0.628], ["Rh", "4i", 0.2485, 0, 0.9217], ["In", "4i", 0.3312, 0, 0.2225]], "relaxed_in": "r²SCAN", "starting_structure": "a calculated one from the Alexandria database"}, "values": {"sites": {"Ba1": {"Vzz_1e21_V_per_m2": -16.0, "asymmetry": 0.01, "isotope": "137Ba", "quadrupole_coupling_size_MHz": 91.3, "highest_NQR_line_MHz": 45.6}, "Ba2": {"Vzz_1e21_V_per_m2": -13.5, "asymmetry": 0.5, "isotope": "137Ba", "quadrupole_coupling_size_MHz": 77.1, "highest_NQR_line_MHz": 40.1}, "Rh1": {"Vzz_1e21_V_per_m2": -5.34, "asymmetry": 0.03}, "Rh2": {"Vzz_1e21_V_per_m2": 5.67, "asymmetry": 0.29}, "In": {"Vzz_1e21_V_per_m2": 21.1, "asymmetry": 0.26, "Vzz_axis": "at 88° to its shortest bond (to Rh)", "isotope": "115In", "quadrupole_coupling_size_MHz": 393, "highest_NQR_line_MHz": 65.1}}}, "ground_state": {"method": "r²SCAN", "program": "dft", "energy_above_hull_meV_per_atom": 11, "magnetic_order": "none"}, "notes_on_the_results": {"notes": ["By Löwdin's projections, In's p orbital along the axis of Vzz holds 0.59 electrons, and the two across it 0.74 each on average. These counts move charge from anions to cations, so they compare only between sites with like neighbours, and to about 0.03 electron. In our tests an imbalance of under 0.2 electron followed the gradient poorly.", "At Ba1, Ba2, Rh1 and Rh2, a coarser mesh of k-points may change the gradient by up to a quarter, or by 0.04 × 10²¹ V/m² where it is small."]}, "run_times": {"this_property": ["r²SCAN single point with electric field gradients, 2 runs (9 atoms): 24 s (784 k-points) and 44 s (1,728 k-points) on 16 vCPUs (AMD EPYC).", "r²SCAN single point (9 atoms, 432 k-points): 17 s on 16 vCPUs (AMD EPYC).", "Together these used 23 vCPU-minutes."]}}